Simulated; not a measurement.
{"formula": "YInSe3", "space_group": "R3m", "property": "lattice thermal conductivity", "of": {"temperature_K": 300}, "method": {"name": "the phonons' Boltzmann equation with three-phonon, four-phonon and isotope scattering, and wave-like tunnelling between branches, on forces from r²SCAN+rVV10", "program": "The DFT code, phono3py 4.13 and FourPhonon 1.3, with our own scripts for the force constants", "known_error": "In our test of r²SCAN+rVV10 near 300 K on 14 crystals of layers or chains, and none of molecules, it was typically a factor of 1.4 from the measured value, and mostly too high."}, "notes": ["The crystal is taken as perfectly ordered, and any mixing of its elements on one kind of site, as in a solid solution, would usually lower the conductivity, and greatly if their masses differ widely.", "The conductivity is a mean over directions, for the perfect lattice as it is at 0 K, whether or not that survives to this temperature.", "The force constants were fitted to the forces in 166 randomly displaced supercells, with Born charges found by perturbation theory with r²SCAN.", "Across weak bonds the value is the least sure: in three layered crystals, other random supercells moved it by 11 to 24%, and the ratio of the best direction to the worst by up to 37%.", "The strongest bonds set the cubic forces' share, which says little of a loosely held atom.", "The carriers' medians are weighted by the heat that each mode carries, and that of the free path needn't be the product of the other two. These medians follow whichever modes still carry the heat, so more scattering can raise them.", "The carriers' speed along a direction is only its part that way, and the figures that name no direction are of the mean.", "Branches are counted from the lowest at each wavevector.", "The phonons' mesh has 2,601 wavevectors, and a listed mode's share of the heat is that of all its equivalent wavevectors together. The modes nearest Γ also stand for the longer waves that the mesh misses, so their shares, and those of the lowest frequencies, depend on the mesh.", "Tunnelling between branches is in the conductivity, and is left out of the shares of the heat and of the medians.", "The grains' walls are taken to scatter every phonon. The values by axis within one grain include tunnelling.", "An element's sites are numbered in the order in which the structure lists them.", "Wavevectors q are in the reciprocal axes of the conventional cell."], "caution": "The crystal's structure or ground state is in some doubt; see the notes after the results.", "values": {"conductivity_W_per_m_K": 6.3, "conductivity_by_axis_W_per_m_K": {"a": 8.6, "b": 8.6, "c": 1.7}, "isotopically_pure_conductivity_W_per_m_K": 6.4, "conductivity_in_100_nm_grains_W_per_m_K": 4.0, "conductivity_by_axis_within_one_100_nm_grain_W_per_m_K": {"a": 5.5, "b": 5.5, "c": 0.9}, "frequency_below_which_heat_is_carried_in_100_nm_grains_cm-1": {"50%": 52, "90%": 84}, "percent_of_heat_by_the_lowest_three_branches_in_100_nm_grains": 62, "lattice_thermal_diffusivity_mm2_per_s": 4.5, "isochoric_heat_capacity_MJ_per_m3_K": 1.39, "heat_carriers": {"median_free_path_nm": 49, "median_speed_km_per_s": 1.7, "median_lifetime_ps": 24, "percent_of_heat_capacity_that_carries_half_the_heat": 3.2}, "heat_carriers_along_the_best_direction": {"median_speed_km_per_s": 1.4, "median_lifetime_ps": 23, "percent_of_heat_capacity_that_carries_half_the_heat": 2.2}, "heat_carriers_along_the_worst_direction": {"median_speed_km_per_s": 1.2, "median_lifetime_ps": 46, "percent_of_heat_capacity_that_carries_half_the_heat": 0.3}, "frequency_below_which_heat_is_carried_cm-1": {"50%": 44, "90%": 74}, "percent_of_heat_by_frequency_cm-1": {"0 to 10": 2, "10 to 20": 10, "20 to 30": 16, "30 to 40": 13, "40 to 50": 18, "50 to 60": 16, "60 to 70": 12, "70 to 80": 5, "80 to 90": 3, "90 to 100": 1, "over 100": 5}, "percent_of_heat_by_branch": {"1": 21, "2": 29, "3": 17, "4": 17, "5": 11, "6": 1, "7 to 15": 4}, "modes_that_carry_the_most_heat": [{"branch": 3, "at": "q = (1/17, 0, 0)", "equivalent_wavevectors": 6, "frequency_cm-1": 22, "speed_km_per_s": 3.9, "lifetime_ps": 76, "percent_of_heat": 2.7}, {"branch": 3, "at": "q = (0, 1/17, 1/3)", "equivalent_wavevectors": 6, "frequency_cm-1": 22, "speed_km_per_s": 3.5, "lifetime_ps": 82, "percent_of_heat": 1.9}, {"branch": 2, "at": "q = (1/17, 0, 0)", "equivalent_wavevectors": 6, "frequency_cm-1": 12, "speed_km_per_s": 2.2, "lifetime_ps": 150, "percent_of_heat": 1.8}, {"branch": 2, "at": "q = (1/17, 0, 1/3)", "equivalent_wavevectors": 6, "frequency_cm-1": 12, "speed_km_per_s": 2.0, "lifetime_ps": 220, "percent_of_heat": 1.6}, {"branch": 3, "at": "q = (1/17, 0, 1/3)", "equivalent_wavevectors": 6, "frequency_cm-1": 24, "speed_km_per_s": 3.7, "lifetime_ps": 42, "percent_of_heat": 1.1}, {"branch": 1, "at": "q = (1/17, 0, 0)", "equivalent_wavevectors": 6, "frequency_cm-1": 8, "speed_km_per_s": 1.6, "lifetime_ps": 140, "percent_of_heat": 0.9}, {"branch": 4, "at": "q = (1/17, 1/17, 2/3)", "equivalent_wavevectors": 12, "frequency_cm-1": 40, "speed_km_per_s": 3.0, "lifetime_ps": 34, "percent_of_heat": 0.9}, {"branch": 4, "at": "q = (1/17, 1/17, 1/3)", "equivalent_wavevectors": 12, "frequency_cm-1": 38, "speed_km_per_s": 3.0, "lifetime_ps": 31, "percent_of_heat": 0.8}], "heat_capacity_weighted_anharmonic_linewidth_percent_of_frequency": 1.2, "cubic_forces_at_classical_thermal_displacements_percent_of_harmonic": 20, "four_phonon_percent_of_heat_carrying_phonons_scattering": 11, "tunnelling_percent_of_conductivity": 1}, "structure": {"cell": {"a": 4.138, "c": 28.933}, "sites": [["Y", "3a", 0, 0, 0], ["In", "3a", 0, 0, 0.1876], ["Se", "3a", 0, 0, 0.2752], ["Se", "3a", 0, 0, 0.4822], ["Se", "3a", 0, 0, 0.7157]], "relaxed_in": "r²SCAN+rVV10", "starting_structure": "a calculated one from the Open Quantum Materials Database"}, "ground_state": {"method": "r²SCAN+rVV10", "program": "dft", "energy_above_hull_meV_per_atom": 26, "magnetic_order": "none"}, "notes_on_the_results": {"notes": ["The conductivity would be 14% higher without four-phonon scattering, and 11% lower in the relaxation-time approximation.", "Our own correction for the longest sound waves, which phono3py's mesh samples poorly, gives 6% of the conductivity.", "By the fitted force constants, the lowest optical mode at Γ is 30 cm⁻¹, moving the atoms mostly perpendicular to c, with 47% of its kinetic energy on Se (20% on Se2 and 15% on Se1), 37% on In and 17% on Y; and the lowest mode of the waves that double the cell, at q = (0, 0, 3/2), is 22 cm⁻¹, moving the atoms mostly perpendicular to c, with 47% of its kinetic energy on In and 44% on Se (28% on Se2). Under 40 cm⁻¹ the fit can be off by tens of cm⁻¹, and can hide a weak instability. A mode can be low because its atoms are heavy, so these shares needn't show which atom is held most loosely.", "A separate calculation of its harmonic spectrum, by frozen waves, found no imaginary mode at its own wavevectors.", "The remaining notes are on the crystal's structure and ground state.", "At its size, the gap in r²SCAN+rVV10 is typically 20 to 40% too narrow, by our tests, and can be under half the real one."]}, "run_times": {"this_property": ["Drawing of randomly displaced supercells: 1 s on 4 vCPUs (AMD EPYC).", "r²SCAN+rVV10 single point, 88 runs: from 6 s (30 atoms, 8 k-points) to 24 s (30 atoms, 36 k-points) on 16 vCPUs, summing to 15 min.", "r²SCAN+rVV10 single point, 82 runs: from 14 s (20 atoms, 2×2×2 k-mesh) to 28 s (20 atoms, 16 k-points) on 4 vCPUs (AMD EPYC), summing to 30 min.", "r²SCAN DFPT permittivity and Born charges with their ground state (5 atoms, 200 k-points, 1,350-point k-mesh for the density and further k-points of its own for the field's response): 3.5 min on 4 vCPUs (Intel Xeon Platinum 8259CL).", "phono3py and FourPhonon, phonon Boltzmann transport with three-phonon scattering and randomly sampled four-phonon processes, after a fit of force constants to given forces (5 atoms, 2,601 three-phonon q-points): 5.0 min on 16 vCPUs (AMD EPYC).", "Together these used 7.6 vCPU-hours."]}}